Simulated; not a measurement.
{"formula": "Ba12Au6Sb", "space_group": "Im-3", "property": "Mössbauer parameters", "of": {"nucleus": "121Sb"}, "method": {"name": "r²SCAN", "program": "dft", "known_error": "In our tests its isomer shifts missed 16 measured ones by 0.5 mm/s on average, and its quadrupole couplings missed 83 measured ones of various elements, three of them Sb's, by 10% in the median."}, "notes": ["The parameters are for atoms at rest. Velocities are for the γ ray of 37.13 keV.", "The isomer shift is against InSb, from the density at the nucleus by a straight line that is fitted to the measured shifts of 16 sites. In our tests that line put InSb itself at +0.47 mm/s, and not at zero. How well it ranks similar crystals hasn't been tested.", "The values leave out spin–orbit coupling."], "caution": "The crystal's structure or ground state is in some doubt; see the notes after the results.", "values": {"sites": {"Sb": {"isomer_shift_mm_per_s": 0.71, "quadrupole_coupling_mm_per_s": 0}}}, "structure": {"cell": {"a": 11.572}, "sites": [["Ba", "24g", 0, 0.1773, 0.3046], ["Au", "12e", 0.1272, 0, 0.5], ["Sb", "2a", 0, 0, 0]], "relaxed_in": "r²SCAN", "starting_structure": "a calculated one from the Alexandria database"}, "ground_state": {"method": "r²SCAN", "program": "dft", "energy_above_hull_meV_per_atom": 49, "magnetic_order": "none", "kind_of_order_is_decided_in_this_method": false}, "notes_on_the_results": {"notes": ["By Löwdin's projections, Sb's valence shell holds 1.64 s and 4.00 p electrons. These counts move charge from anions to cations, so they compare only between sites with like neighbours, and to about 0.03 electron. In a few test crystals an s electron was worth about −19 mm/s of shift, and a p electron +1.", "The remaining notes are on the crystal's structure and ground state.", "No moments are counted, by the atomic spheres and the net moment, but the run that gives the ground state's energy is spin-polarised, which the real crystal may not be. Its spin density's absolute value adds up to 0.20 μB per atom. Other results here may be for a state without spin. A rougher run with a net moment of 2 μB held in the primitive cell lay 5.1 meV per atom lower, so a state with moments probably lies lower."]}, "run_times": {"this_property": ["r²SCAN single point with electric field gradients, 2 runs (19 atoms): 22 s (5×5×5 k-mesh) and 38 s (256 k-points) on 16 vCPUs (Intel Xeon).", "r²SCAN single point (19 atoms, 5×5×5 k-mesh, spin-polarised): 61 s on 16 vCPUs (Intel Xeon).", "Together these used 32 vCPU-minutes."]}}